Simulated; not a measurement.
{"material": "amorphous Si₀.₈Zn₀.₂O₁.₈ on monolayer WSe₂", "family": "amorphous insulators on monolayer channels", "design": {"channel": "WSe2", "host": "Si", "guest": "Zn", "share": 0.2, "nitrogen": 0}, "what": "one periodic stack of amorphous Si₀.₈Zn₀.₂O₁.₈ and monolayer WSe₂, with two interfaces", "formula": "W12Zn10H8O94Se24Si40", "method": "A stack is periodic, with one perfect trigonal prismatic sheet of 12 formula units between the two faces of a film of the insulator. The film was melted and quenched alone by the learned potential PET-MAD, with every mass set to 25 u, and four hydrogens on each face, which extra anions balance (two H₂O in an oxide). Restraints kept it within 21 Å, the anions apart, and each hydrogen on an anion near its face. That potential, with D3's dispersion, laid the sheet on the film and set the stack's height. Then r²SCAN+rVV10 relaxed its atoms for up to about eight steps at Γ, and r²SCAN at one other k-point lined up the sheet and the film's middle by the potentials at their atoms. The insulator's edges are medians over 6 cells of the glass alone, which PET-MAD quenched and r²SCAN relaxed. They are from PBE0 with 1/ε∞ of exact exchange, in one snapshot of PET-MAD's zero-point and 300 K vibrations. The sheet is cut from the 2H crystal, as r²SCAN+rVV10 relaxes that. Its edges are the free sheet's in HSE06, each moved as spin–orbit coupling moves r²SCAN's. The code is our DFT code, but for the crystal, the spin–orbit shifts and the glass's ε∞, which are VASP's.", "check_against_measurements": {"summary": "This method failed its check, against 20 barriers for holes by photoemission on MoS₂ and WS₂ of one or more layers. A change of insulator was 1.31 eV off (root mean square), where 0.5 was allowed and predicting no change gives 1.28. The values were 1.0 eV off, and the worst, one each of TiO₂ and ZnO, 2.5 eV. Three changes of channel on silica were 0.95 eV off, against 0.57. Six conduction edges by internal photoemission were from 0.4 eV too low to 1.4 eV too high. These figures are from before hydrogen was tethered to the anions in the melt. The channel's gap, which the barrier for electrons subtracts, is unchecked, as are the density, the permittivity and the bonds.", "properties": {}}, "caveats": ["The barriers rest on the dipoles of the film's faces, which the potential and the assumed amount of hydrogen set, and the standard errors leave that out. The potential feels no long-range field, and nothing keeps a film unpolarised. So a stack's barriers are for the film's middle, between faces whose own can differ by 2 eV. An insulator that is grown on a sheet may meet it quite differently, and its screening of the sheet's gap isn't included.", "A stack has a gap if r²SCAN gives it over 0.3 eV at its one k-point. The others are averaged in, and the mean is unsound if they are the majority.", "By our own rule, a cell is partly crystallised if its cations' strongest Bragg peak is over half a perfect crystal's. Glassy ones have 0.15 to 0.4 of it, and some lie between.", "The hybrid's gaps of these glasses can miss those of real films by about 2 eV either way. Silica's is 9.9 eV against a measured 8.9 (Afanas'ev and Stesmans, 2000).", "The quick quench leaves defects in some films, such as molecules of water, or silicon with under four anions."], "against_photoemission": "This very pair wasn't compared. In the check's SiO₂ on multilayer WSe₂, the insulator's conduction edge over the channel's valence edge is 0.41 eV below one group's measured value. This design may miss by another amount.", "this_stack": {"electron_barrier_ev": 1.183, "hole_barrier_ev": 5.339, "r2scan_gap_at_one_k_point_ev": 2.061}, "mean_of_all_stacks": {"electron_barrier_ev": 1.628, "hole_barrier_ev": 4.891, "percent_with_a_gap": 100.0}, "partly_crystallised": false, "strongest_bragg_peak_of_the_cations": 0.194, "closest_pair_across_without_hydrogen": {"atoms": "Se–O", "angstrom": 3.12}, "hydrogens_on_no_anion": 0, "oxygens_with_two_or_more_hydrogens": 0, "silicons_with_under_four_anions": 0, "quench_ps": 13.8, "structure_from_learned_potential": {"lattice_angstrom": [[11.424, 0.0, 0.0], [-5.712, 9.894, 0.0], [0.0, 0.0, 28.062]], "sites_fractional": [["W", 0.1758, 0.6571, 0.0595], ["Se", 0.8442, 0.3234, 0.0018], ["Se", 0.8413, 0.3233, 0.1197], ["W", 0.3394, 0.988, 0.0588], ["Se", 0.0082, 0.6553, 0.9999], ["Se", 0.0087, 0.6579, 0.1184], ["W", 0.1751, 0.1567, 0.0594], ["Se", 0.8416, 0.8237, 0.9998], ["Se", 0.843, 0.8225, 0.1176], ["W", 0.3417, 0.4907, 0.0597], ["Se", 0.0082, 0.1577, 0.0007], ["Se", 0.0085, 0.1554, 0.1194], ["W", 0.5078, 0.8237, 0.0593], ["Se", 0.1745, 0.4896, 0.0006], ["Se", 0.1766, 0.4917, 0.1195], ["W", 0.5081, 0.3256, 0.0592], ["Se", 0.175, 0.9905, 0.9992], ["Se", 0.1746, 0.9895, 0.1184], ["W", 0.6749, 0.6565, 0.0592], ["Se", 0.3414, 0.3242, 0.0001], ["Se", 0.3414, 0.3236, 0.1188], ["W", 0.8419, 0.99, 0.0597], ["Se", 0.5079, 0.6569, 0.0001], ["Se", 0.5091, 0.658, 0.1187], ["W", 0.677, 0.1566, 0.0598], ["Se", 0.3416, 0.8227, 0.9996], ["Se", 0.3419, 0.8241, 0.1187], ["W", 0.8418, 0.4897, 0.0598], ["Se", 0.5096, 0.1582, 0.0012], ["Se", 0.5069, 0.1558, 0.1168], ["W", 0.0093, 0.8238, 0.0586], ["Se", 0.6761, 0.4902, 0.0001], ["Se", 0.6747, 0.4905, 0.1188], ["W", 0.0096, 0.3239, 0.0608], ["Se", 0.6756, 0.9903, 0.0003], ["Se", 0.6747, 0.9892, 0.1189], ["O", 0.0222, 0.3267, 0.3122], ["Si", 0.4424, 0.5667, 0.525], ["O", 0.8934, 0.0281, 0.6515], ["Si", 0.2399, 0.1682, 0.7313], ["O", 0.8306, 0.7449, 0.5366], ["Si", 0.3837, 0.467, 0.7659], ["Si", 0.0184, 0.159, 0.6779], ["O", 0.003, 0.4178, 0.5773], ["O", 0.291, 0.9538, 0.5956], ["O", 0.4143, 0.9165, 0.7101], ["O", 0.38, 0.1773, 0.7184], ["Si", 0.1853, 0.4644, 0.4612], ["Si", 0.757, 0.0266, 0.6351], ["O", 0.8773, 0.0826, 0.3497], ["O", 0.8055, 0.168, 0.6068], ["Si", 0.6467, 0.1813, 0.5256], ["Si", 0.7997, 0.5295, 0.3843], ["O", 0.58, 0.6257, 0.2451], ["O", 0.5412, 0.2065, 0.2262], ["O", 0.5815, 0.0203, 0.8103], ["O", 0.3981, 0.4316, 0.5567], ["O", 0.7349, 0.6824, 0.7987], ["O", 0.271, 0.3192, 0.7503], ["O", 0.9589, 0.6397, 0.3694], ["Si", 0.0426, 0.8059, 0.3691], ["O", 0.9317, 0.8539, 0.3702], ["O", 0.302, 0.6431, 0.2343], ["O", 0.9732, 0.093, 0.2656], ["O", 0.3406, 0.5423, 0.4819], ["Si", 0.6008, 0.5727, 0.6792], ["O", 0.0887, 0.8602, 0.506], ["O", 0.7868, 0.8325, 0.2947], ["O", 0.419, 0.2206, 0.5844], ["Si", 0.6308, 0.5251, 0.8143], ["O", 0.4744, 0.2364, 0.4013], ["O", 0.1917, 0.771, 0.6603], ["O", 0.6659, 0.0205, 0.6807], ["O", 0.0299, 0.7908, 0.5955], ["Zn", 0.5797, 0.9913, 0.3008], ["Si", 0.7295, 0.7509, 0.4969], ["Si", 0.0149, 0.6593, 0.8115], ["Si", 0.1889, 0.5589, 0.7648], ["O", 0.3973, 0.8161, 0.863], ["Si", 0.3214, 0.7714, 0.6838], ["O", 0.1364, 0.8606, 0.4156], ["Si", 0.6584, 0.7842, 0.2555], ["O", 0.5575, 0.8405, 0.2676], ["O", 0.3138, 0.5481, 0.7868], ["Si", 0.794, 0.6385, 0.7522], ["O", 0.9694, 0.1589, 0.7315], ["O", 0.7776, 0.1531, 0.2792], ["Si", 0.777, 0.7654, 0.3887], ["Si", 0.1671, 0.9565, 0.4609], ["O", 0.18, 0.6883, 0.5714], ["O", 0.9502, 0.0797, 0.515], ["Si", 0.4329, 0.0896, 0.5973], ["O", 0.715, 0.6083, 0.3698], ["Zn", 0.208, 0.4722, 0.3448], ["O", 0.0352, 0.2946, 0.651], ["O", 0.2025, 0.1838, 0.5378], ["O", 0.8504, 0.3875, 0.6513], ["O", 0.0532, 0.2369, 0.8212], ["O", 0.3621, 0.0281, 0.8382], ["Si", 0.9221, 0.1703, 0.3018], ["Si", 0.674, 0.1683, 0.7888], ["O", 0.3298, 0.0383, 0.4675], ["O", 0.6137, 0.1719, 0.7347], ["O", 0.1806, 0.7874, 0.2445], ["O", 0.7054, 0.3314, 0.5506], ["Zn", 0.5535, 0.3175, 0.7227], ["O", 0.7973, 0.7596, 0.4462], ["O", 0.1055, 0.5189, 0.4953], ["Si", 0.5272, 0.7475, 0.6118], ["Si", 0.1573, 0.9042, 0.2674], ["Si", 0.7497, 0.0065, 0.3851], ["Si", 0.901, 0.9306, 0.255], ["O", 0.4362, 0.2924, 0.492], ["O", 0.6775, 0.4729, 0.7639], ["O", 0.1537, 0.149, 0.6808], ["O", 0.9429, 0.6632, 0.7597], ["O", 0.5937, 0.1929, 0.4724], ["Si", 0.1692, 0.6405, 0.2559], ["O", 0.7064, 0.8778, 0.5048], ["Si", 0.7612, 0.4037, 0.8562], ["O", 0.1207, 0.0691, 0.4542], ["O", 0.0302, 0.5246, 0.2294], ["Si", 0.4624, 0.9765, 0.8514], ["O", 0.1646, 0.4901, 0.4079], ["Si", 0.0645, 0.5518, 0.5456], ["O", 0.7536, 0.1335, 0.516], ["O", 0.3576, 0.4452, 0.3386], ["Si", 0.441, 0.1673, 0.2722], ["Si", 0.9247, 0.321, 0.6234], ["Si", 0.9745, 0.7551, 0.5417], ["O", 0.021, 0.8969, 0.2455], ["O", 0.129, 0.3033, 0.4715], ["O", 0.4727, 0.4664, 0.8113], ["O", 0.5895, 0.6108, 0.5021], ["O", 0.1455, 0.5944, 0.3114], ["O", 0.4491, 0.3013, 0.2949], ["O", 0.5745, 0.6494, 0.6362], ["O", 0.7794, 0.8801, 0.2144], ["O", 0.774, 0.487, 0.4383], ["O", 0.6003, 0.4354, 0.6623], ["O", 0.5185, 0.1233, 0.6469], ["O", 0.8115, 0.0605, 0.4372], ["O", 0.4578, 0.6834, 0.5611], ["O", 0.6914, 0.8426, 0.3822], ["Si", 0.1013, 0.1631, 0.4938], ["Si", 0.548, 0.0537, 0.6935], ["O", 0.6664, 0.2837, 0.8192], ["O", 0.0589, 0.7922, 0.8406], ["O", 0.524, 0.0712, 0.5572], ["O", 0.0582, 0.4132, 0.7561], ["O", 0.6369, 0.0446, 0.3698], ["Zn", 0.4677, 0.487, 0.2839], ["Zn", 0.9599, 0.4562, 0.3268], ["O", 0.6744, 0.4822, 0.8626], ["O", 0.9474, 0.5977, 0.5326], ["Si", 0.3634, 0.2808, 0.5436], ["O", 0.909, 0.5158, 0.8376], ["O", 0.1387, 0.8734, 0.3239], ["Zn", 0.188, 0.9609, 0.8144], ["O", 0.7755, 0.3991, 0.3512], ["O", 0.6603, 0.8945, 0.6035], ["O", 0.4879, 0.5378, 0.7207], ["O", 0.7527, 0.6734, 0.7016], ["Si", 0.9829, 0.2569, 0.7746], ["O", 0.4166, 0.7605, 0.6434], ["O", 0.5563, 0.0577, 0.8991], ["O", 0.8292, 0.2138, 0.7869], ["Si", 0.1745, 0.8012, 0.6063], ["O", 0.1491, 0.6484, 0.7982], ["Zn", 0.6185, 0.2106, 0.3639], ["O", 0.7685, 0.3314, 0.9045], ["O", 0.2859, 0.0526, 0.2575], ["O", 0.2551, 0.6398, 0.7159], ["Zn", 0.4039, 0.322, 0.362], ["Zn", 0.6988, 0.3774, 0.6226], ["Zn", 0.7742, 0.4603, 0.5009], ["O", 0.1502, 0.0603, 0.7708], ["Si", 0.4547, 0.1892, 0.457], ["Si", 0.8034, 0.0373, 0.4937], ["O", 0.5009, 0.1044, 0.3104], ["H", 0.7802, 0.1933, 0.2487], ["H", 0.5061, 0.2, 0.1945], ["H", 0.0077, 0.5519, 0.1998], ["H", 0.3912, 0.7148, 0.2449], ["H", 0.5008, 0.062, 0.9241], ["H", 0.7027, 0.2343, 0.9043], ["H", 0.0971, 0.1846, 0.8146], ["H", 0.3158, 0.7559, 0.8458]]}, "structure_after_r2scan": {"lattice_angstrom": [[11.424, 0.0, 0.0], [-5.712, 9.894, 0.0], [0.0, 0.0, 28.062]], "sites_fractional": [["W", 0.1396, 0.5818, 0.0631], ["Se", 0.8064, 0.248, 0.0042], ["Se", 0.8055, 0.2485, 0.1234], ["W", 0.3021, 0.9123, 0.0628], ["Se", 0.9715, 0.5811, 0.0037], ["Se", 0.972, 0.5825, 0.122], ["W", 0.1396, 0.0821, 0.0632], ["Se", 0.8055, 0.7493, 0.0032], ["Se", 0.8053, 0.7479, 0.1224], ["W", 0.305, 0.4154, 0.0632], ["Se", 0.9722, 0.0824, 0.0041], ["Se", 0.9723, 0.0813, 0.1228], ["W", 0.4719, 0.7494, 0.0628], ["Se", 0.1383, 0.4147, 0.0037], ["Se", 0.1396, 0.416, 0.1231], ["W", 0.4724, 0.2514, 0.0632], ["Se", 0.1381, 0.9156, 0.003], ["Se", 0.1381, 0.9148, 0.1227], ["W", 0.6393, 0.5823, 0.0627], ["Se", 0.3053, 0.2493, 0.0036], ["Se", 0.3056, 0.2494, 0.123], ["W", 0.8048, 0.9146, 0.0633], ["Se", 0.4717, 0.5821, 0.0034], ["Se", 0.4725, 0.5828, 0.1223], ["W", 0.6407, 0.0814, 0.0634], ["Se", 0.3048, 0.7479, 0.003], ["Se", 0.3055, 0.7487, 0.1225], ["W", 0.8042, 0.4141, 0.0632], ["Se", 0.4717, 0.0822, 0.0052], ["Se", 0.4706, 0.08, 0.121], ["W", 0.972, 0.7496, 0.0627], ["Se", 0.6391, 0.4156, 0.0032], ["Se", 0.6393, 0.4173, 0.1226], ["W", 0.9727, 0.2491, 0.0638], ["Se", 0.6392, 0.9156, 0.0033], ["Se", 0.6382, 0.9142, 0.1228], ["O", 0.0323, 0.3423, 0.3103], ["Si", 0.4517, 0.5837, 0.5249], ["O", 0.9016, 0.0471, 0.6488], ["Si", 0.2495, 0.1912, 0.7293], ["O", 0.842, 0.7682, 0.5357], ["Si", 0.3947, 0.4885, 0.7642], ["Si", 0.0256, 0.178, 0.6757], ["O", 0.0065, 0.4368, 0.576], ["O", 0.3008, 0.9712, 0.5958], ["O", 0.4242, 0.9355, 0.7097], ["O", 0.3888, 0.1983, 0.7163], ["Si", 0.1953, 0.4812, 0.4616], ["Si", 0.7644, 0.0455, 0.6337], ["O", 0.8865, 0.1015, 0.3489], ["O", 0.8106, 0.1871, 0.6059], ["Si", 0.6556, 0.2, 0.5247], ["Si", 0.8084, 0.5466, 0.382], ["O", 0.5884, 0.6418, 0.2444], ["O", 0.5361, 0.2378, 0.22], ["O", 0.5892, 0.041, 0.8093], ["O", 0.4063, 0.4478, 0.5563], ["O", 0.7453, 0.7001, 0.7967], ["O", 0.2815, 0.3437, 0.746], ["O", 0.9668, 0.6583, 0.3684], ["Si", 0.0509, 0.8235, 0.3692], ["O", 0.9413, 0.8734, 0.3702], ["O", 0.2936, 0.6378, 0.2356], ["O", 0.9864, 0.1054, 0.2661], ["O", 0.351, 0.5592, 0.4817], ["Si", 0.6106, 0.5929, 0.6779], ["O", 0.102, 0.8843, 0.5072], ["O", 0.7947, 0.847, 0.2948], ["O", 0.4287, 0.238, 0.5837], ["Si", 0.6414, 0.5432, 0.8128], ["O", 0.4842, 0.2551, 0.3999], ["O", 0.1997, 0.7889, 0.6607], ["O", 0.6754, 0.0385, 0.6801], ["O", 0.0381, 0.8084, 0.5956], ["Zn", 0.5901, 0.0089, 0.2979], ["Si", 0.7383, 0.7698, 0.4961], ["Si", 0.025, 0.6806, 0.8095], ["Si", 0.1996, 0.5785, 0.7648], ["O", 0.406, 0.8427, 0.8641], ["Si", 0.3305, 0.79, 0.6837], ["O", 0.1409, 0.8742, 0.4167], ["Si", 0.6685, 0.8004, 0.2544], ["O", 0.5681, 0.8579, 0.2659], ["O", 0.3248, 0.5679, 0.7868], ["Si", 0.8046, 0.6566, 0.7504], ["O", 0.9728, 0.1788, 0.7284], ["O", 0.7907, 0.1671, 0.2754], ["Si", 0.7855, 0.7839, 0.3876], ["Si", 0.1762, 0.9754, 0.4606], ["O", 0.1878, 0.7065, 0.5716], ["O", 0.9568, 0.0951, 0.514], ["Si", 0.4426, 0.1073, 0.597], ["O", 0.7237, 0.6266, 0.369], ["Zn", 0.2155, 0.4883, 0.3445], ["O", 0.0433, 0.3137, 0.6484], ["O", 0.2106, 0.1975, 0.5376], ["O", 0.8564, 0.4056, 0.6506], ["O", 0.064, 0.2444, 0.8171], ["O", 0.3727, 0.0529, 0.8372], ["Si", 0.9337, 0.1853, 0.3], ["Si", 0.6849, 0.1893, 0.7889], ["O", 0.3392, 0.0568, 0.4659], ["O", 0.625, 0.1922, 0.7341], ["O", 0.1944, 0.8026, 0.2468], ["O", 0.714, 0.351, 0.549], ["Zn", 0.5634, 0.3361, 0.7218], ["O", 0.8042, 0.7756, 0.4453], ["O", 0.1168, 0.538, 0.4953], ["Si", 0.5348, 0.7665, 0.6109], ["Si", 0.1675, 0.919, 0.268], ["Si", 0.7576, 0.0253, 0.3836], ["Si", 0.9109, 0.9428, 0.255], ["O", 0.4434, 0.3094, 0.491], ["O", 0.6887, 0.491, 0.7621], ["O", 0.1602, 0.1671, 0.6794], ["O", 0.9539, 0.6821, 0.7571], ["O", 0.6017, 0.2103, 0.4716], ["Si", 0.1739, 0.6541, 0.26], ["O", 0.7128, 0.8956, 0.5033], ["Si", 0.773, 0.4256, 0.8562], ["O", 0.1293, 0.0875, 0.4534], ["O", 0.0202, 0.5383, 0.2414], ["Si", 0.474, 0.0027, 0.8517], ["O", 0.1746, 0.5025, 0.4081], ["Si", 0.0731, 0.5718, 0.5447], ["O", 0.763, 0.1527, 0.5152], ["O", 0.366, 0.4624, 0.3372], ["Si", 0.4486, 0.1873, 0.2688], ["Si", 0.9308, 0.3398, 0.6222], ["Si", 0.985, 0.7765, 0.5413], ["O", 0.0286, 0.9053, 0.2466], ["O", 0.1383, 0.3211, 0.4733], ["O", 0.4828, 0.4822, 0.8087], ["O", 0.5999, 0.6287, 0.5029], ["O", 0.1561, 0.6128, 0.3157], ["O", 0.457, 0.3186, 0.294], ["O", 0.585, 0.6705, 0.635], ["O", 0.7917, 0.8945, 0.2142], ["O", 0.7808, 0.4988, 0.4357], ["O", 0.6075, 0.4542, 0.6609], ["O", 0.529, 0.142, 0.6465], ["O", 0.818, 0.08, 0.436], ["O", 0.4644, 0.7002, 0.5605], ["O", 0.7001, 0.8615, 0.3816], ["Si", 0.109, 0.179, 0.4939], ["Si", 0.5585, 0.0729, 0.6934], ["O", 0.6781, 0.305, 0.819], ["O", 0.0679, 0.8153, 0.8372], ["O", 0.5332, 0.0897, 0.5565], ["O", 0.0692, 0.4318, 0.7568], ["O", 0.6458, 0.0638, 0.3671], ["Zn", 0.4717, 0.5, 0.281], ["Zn", 0.9622, 0.4674, 0.3192], ["O", 0.684, 0.5023, 0.8614], ["O", 0.9578, 0.6196, 0.5306], ["Si", 0.3716, 0.297, 0.5428], ["O", 0.9185, 0.5381, 0.8355], ["O", 0.1505, 0.893, 0.325], ["Zn", 0.1992, 0.9858, 0.8137], ["O", 0.7831, 0.4182, 0.3476], ["O", 0.6663, 0.9143, 0.6019], ["O", 0.4998, 0.5628, 0.7196], ["O", 0.7634, 0.6915, 0.6997], ["Si", 0.9916, 0.2737, 0.7734], ["O", 0.4241, 0.7796, 0.6425], ["O", 0.5727, 0.0871, 0.8973], ["O", 0.8397, 0.2326, 0.7876], ["Si", 0.1829, 0.8193, 0.6066], ["O", 0.1597, 0.6692, 0.7973], ["Zn", 0.6281, 0.2299, 0.3599], ["O", 0.7865, 0.3587, 0.9046], ["O", 0.2934, 0.0675, 0.2573], ["O", 0.2661, 0.6579, 0.7156], ["Zn", 0.4162, 0.3429, 0.3608], ["Zn", 0.7059, 0.3961, 0.6214], ["Zn", 0.7861, 0.4784, 0.4985], ["O", 0.1618, 0.0877, 0.7705], ["Si", 0.464, 0.208, 0.4555], ["Si", 0.8106, 0.0553, 0.4923], ["O", 0.517, 0.1273, 0.3052], ["H", 0.7944, 0.1958, 0.2428], ["H", 0.5026, 0.1796, 0.1923], ["H", 0.9868, 0.5476, 0.2106], ["H", 0.3856, 0.7122, 0.2404], ["H", 0.5228, 0.0724, 0.9267], ["H", 0.7188, 0.2622, 0.9061], ["H", 0.1009, 0.1868, 0.8076], ["H", 0.3197, 0.783, 0.8496]]}, "definitions": "The barrier for holes is the channel's valence edge less the insulator's, and that for electrons is the insulator's conduction edge less the channel's. By our own rule, the glass's valence edge passes over one filled level for every 20 anions, which in oxides usually puts it 0.2 to 0.7 eV under the highest, and with nitrogen can put it further. Its conduction edge passes over up to as many empty levels that are spread over fewer than ten atoms.", "run_times": ["r²SCAN and HSE06 on the channel in our DFT code, 2 runs (3 to 12 atoms): 24 to 45 s each on 16 vCPUs (AMD EPYC, Intel Xeon).", "melt, quench and vibrations of the glass with PET-MAD, 6 runs (112 atoms): 1,899 to 2,480 s each on 4 vCPUs (AMD EPYC).", "r²SCAN relaxation of the glass in our DFT code, 6 runs (112 atoms): 128 to 332 s each on 16 vCPUs (AMD EPYC).", "levels of the glass in our DFT code, once with HSE06 and twice with dielectric-dependent PBE0, 6 runs (112 atoms): 210 to 525 s each on 16 vCPUs (AMD EPYC, Intel Xeon).", "melt and quench of the film with PET-MAD, 16 runs (152 atoms): 908 to 1,952 s each on 4 vCPUs (AMD EPYC, Intel Xeon).", "relaxation of the sheet on the film with PET-MAD and D3, 16 runs (188 atoms): 293 to 1,693 s each on 4 vCPUs (AMD EPYC, Intel Xeon).", "r²SCAN+rVV10 relaxation of the stack in our DFT code, 16 runs (188 atoms): 81 to 198 s each on 16 vCPUs (AMD EPYC, Intel Xeon)."]}